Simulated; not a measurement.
{"what": "the N 1s, Si 2p and O 1s XPS lines at a defect", "defect": "one of the stack's own Si–Si bonds", "passivant": "H and NH₂", "place": "1.9 Å into the Si from interface 1, Si(001) under SiO₂", "stack": "SiO₂ on Si(001) (model 2)", "series": ["XPS lines: the passivants of one bond (at Si5–Si120, one of the stack's own Si–Si bonds) in a stack of SiO₂ on Si(001) (model 2), by the passivant"], "model": "The clean cell has 257 atoms and is 12.2 × 12.2 Å in the plane. It repeats 18 Å of Si and 12 Å of amorphous SiO₂, with no vacuum. In the plane the Si has r²SCAN's lattice constant (a = 5.444 Å). The film is one small, fully bonded network of about 2.2 g/cm³, which stands in for the glass. The channel's atoms with one, two and three bonds to O number 5, 4 and 3 at interface 1, and 3, 4 and 5 at interface 2. The cell is one of 48 networks that were annealed by switching bonds under a model of springs, with six H atoms on chosen sorts of site. The learned potential PET-MAD relaxed the lowest, and r²SCAN chose among eight for a low energy, a clean gap, a small field in the channel and a usual density. The cell was aged until 47 anneals and pushes with PET-MAD proposed nothing that r²SCAN put 0.01 eV lower. r²SCAN then relaxed its atoms and its period. A real interface has many local structures, and this is only one.", "method": "XPS binding energies by ΔSCF in VASP 6.6.1, with plane waves to 420 eV and PAW potentials, in the screened hybrid HSE06, the meta-GGA r²SCAN and the GGA PBEsol, each self-consistent. A binding energy is the total energy with one core electron taken from one atom, less the ground state's, with the atoms held. The valence electrons relax about the hole. The hole is spherical and has no spin, and the other core electrons are frozen, so there are no multiplets, spin–orbit splittings, satellites or widths. The structures were relaxed beforehand in our DFT code's HSE06. The runs have the one k-point (¼, ¼, ¼). The electron leaves the cell, and the hole's periodic images are removed by this study's own solution of Komsa and Pasquarello's model, with the layers' calculated optical permittivities. That leaves a lone hole at its nearest interface, with the thick layer on each side going on for ever, and with any layer of under 8.5 Å between them as it is. No layer has free carriers. The defect has the lowest form that a search found near its site, from starts that were built by rule or proposed by learned potentials. It's named as it was built, and its bonds show what it became. Only a few of the added and near atoms have a hole. Most near ones were picked for a bond to an added atom or for the largest change of their potential in our DFT code, so they aren't typical. Each charge has the spin that a search for lower electronic states found in our DFT code, and keeps it with the hole. Of the charges that stayed at the defect, those given are up to three that HSE06 has lowest as the Fermi level crosses the gap of Si, with the one at its top, and the neutral one of a bare O vacancy. None under −4 was tried, and those over +4 only for some impurities and added protons. The defect's own images are removed by that model too, with static permittivities, and its cell is lined up with the clean stack at the far atoms. The PAW files are H, N, O and Si_GW. VASP's warning from BRMIX comes once, as a charged cell's run starts from neutral atoms' densities, and is harmless there. Where mixing didn't settle, a run went on by direct minimisation, and any error from FEXCP is that first try's.", "known_errors": "Against measurements, this study's HSE06 values (r²SCAN's at metals) were off on average by 0.32 eV (28.4%) in 55 shifts of atoms at interfaces or defects (with the right sign in 50 of the 51 of 0.3 eV or more), 0.33 eV (12.1%) in 16 shifts between layers (with the right sign in 16 of the 16 of 0.3 eV or more) and 0.42 eV (42% of a typical shift of 1 eV) in 38 lines counted from another element's or from a metal's Fermi level. Our marks are 25% with nine right signs in ten for each of the first two groups, and 0.5 eV for the third. By those, the first misses. Without GeO₂'s values, whose miss led us to change Ge's PAW file, the first group was 0.29 eV (26.6%) off, and the first misses. 49 more measured values have no calculated one. A measured peak's assignment to a bonding is itself often inferred, and some were measured on another shell, as Ga's and Ge's 3d. Of the shifts in the first two groups, Si's 36 were 0.20 eV (10.8%) off; O's 12 were 0.50 eV (32.1%) off. As a test of the frozen core, HSE06's shifts between gas molecules were set against all-electron ΔSCF in PySCF: N 1s was, on average over 5 shifts, 0.07 eV (2%) off; Si 2p was, on average over 5 shifts, 0.26 eV (12%) too large; O 1s was, on average over 15 shifts, 0.02 eV (1%) off. In r²SCAN, a cell of twice the area moved six shifts in three clean stacks by up to 0.04 eV (4% of a shift of 1 eV), and a 4 × 4 mesh of k-points by up to 0.01. A shift between two layers includes this model's interface dipole. Its error can only be judged from the band offsets, which have the functional's own error too. In our DFT code's HSE06 its barrier for holes from Si into amorphous SiO₂, as a mean over its interfaces, is 0.73 eV (16%) under the median of 4 laboratories' measurements. Over this study's defects the size checks average 0.02, 0.03 and 0.07 eV at charges 0, ±1 and ±2 (about 9, 3 and 6% of the initial-state changes), though far-reaching forms have none. At ±3 and ±4, where few have one, the correction for the defect's images averages 0.4 eV (25%). No higher charge has one, so those are the least sure. ", "conventions": "A shift is positive where the binding energy is higher, and counts from a layer's mean line in the clean stack: Si 2p from that of the Si and O 1s from that of the amorphous SiO₂. A mean line is that of the layer's regular inner atoms, with their mean initial state and the mean screening of up to three of them. A shift's initial-state part is that of the core's Kohn–Sham level in the ground state, and its final-state part is the rest, which comes from how the hole is screened. Each binding energy is calculated as a difference from the same line in a gas, and put on an absolute scale by the measured N 1s at 405.56 eV in NH₃ (as given in Huang, J. Chem. Theory Comput., 20, 7990, 2024), Si 2p at 107.3 eV in SiH₄ (as given in Ozaki, arXiv:1607.05544, 2016) and O 1s at 539.9 eV in H₂O (as given in Huang, J. Chem. Theory Comput., 20, 7990, 2024). A shift uses no measured value. The valence edge of Si is its bulk's, at the layer's middle in the clean stack, in each functional's own bands, and a crystal's includes spin–orbit coupling. Its distance from this cell's last filled level is our DFT code's, with r²SCAN's for PBEsol. A measurement from the Fermi level is higher by that level's height over the edge. An IAO charge is an atom's charge in our DFT code's intrinsic atomic orbitals, in HSE06, without the hole. Atoms keep their numbers in the clean stack. A depth counts from the plane that divides two layers, which an interface's own atoms can lie on either side of. Both interfaces are Si(001) under SiO₂. Added atoms follow the last. A change is an atom's binding energy with the defect, less its own in the clean stack. Places in Å count from the defect's centre, with z across the layers.", "mean_lines_of_the_clean_stack": [{"line": "Si 2p", "layer": "Si", "inner_atoms": 90, "of_which_a_hole_counts_in_the_mean": 1, "shift_eV": "the zero", "Si 2p binding energy from the valence edge of Si, eV": {"HSE06": 99.14, "r²SCAN": 99.29, "PBEsol": 99.61}, "standard_deviation_of_their_initial_state_shifts_in_PBEsol_eV": 0.09, "slope_of_the_layer's_initial_state_shifts_along_z_in_PBEsol_eV_per_nm": -0.01, "part of the line that is screening by the other layers, in the continuum model, eV": 0.02}, {"line": "Si 2p", "layer": "amorphous SiO₂", "inner_atoms": 15, "of_which_a_hole_counts_in_the_mean": 3, "shift_eV": {"HSE06": 4.08, "r²SCAN": 4.19, "PBEsol": 3.8}, "Si 2p binding energy from the valence edge of Si, eV": {"HSE06": 103.22, "r²SCAN": 103.48, "PBEsol": 103.42}, "standard_deviation_of_their_initial_state_shifts_in_PBEsol_eV": 0.16, "slope_of_the_layer's_initial_state_shifts_along_z_in_PBEsol_eV_per_nm": 0.08, "part of the line that is screening by the other layers, in the continuum model, eV": -0.25}, {"line": "O 1s", "layer": "amorphous SiO₂", "inner_atoms": 32, "of_which_a_hole_counts_in_the_mean": 3, "shift_eV": "the zero", "O 1s binding energy from the valence edge of Si, eV": {"HSE06": 532.24, "r²SCAN": 532.57, "PBEsol": 532.74}, "standard_deviation_of_their_initial_state_shifts_in_PBEsol_eV": 0.11, "slope_of_the_layer's_initial_state_shifts_along_z_in_PBEsol_eV_per_nm": 0.08, "part of the line that is screening by the other layers, in the continuum model, eV": -0.23}], "the_same_atoms_in_the_clean_stack": [{"atom": "Si120", "place": "2.6 Å into the Si from interface 1", "bonds_angstrom": {"O256": 1.694, "Si109": 2.358, "Si107": 2.373, "Si5": 2.438}, "iao_charge": 0.48, "Si 2p shift, eV": {"HSE06": 1.04, "r²SCAN": 1.03, "PBEsol": 0.9}, "parts_of_PBEsol's_shift_eV": {"initial_state": 0.67, "final_state": 0.23}}, {"atom": "Si5", "place": "1.3 Å into the Si from interface 1", "bonds_angstrom": {"O226": 1.615, "O238": 1.634, "Si111": 2.421, "Si120": 2.438}, "iao_charge": 1.03, "Si 2p shift, eV": {"HSE06": 1.71, "r²SCAN": 1.74, "PBEsol": 1.54}, "parts_of_PBEsol's_shift_eV": {"initial_state": 0.9, "final_state": 0.64}}, {"atom": "O238", "place": "0.9 Å into the Si from interface 1", "bonds_angstrom": {"Si5": 1.634, "Si128": 1.649}, "bond_angles_degrees": [141], "iao_charge": -0.89, "O 1s shift, eV": {"HSE06": -1.47, "r²SCAN": -1.47, "PBEsol": -1.44}, "parts_of_PBEsol's_shift_eV": {"initial_state": 0.0, "final_state": -1.44}}], "with_the_defect": [{"charge": "0", "net_spin_moment_mu_B": 0, "Fermi levels at which our DFT code's HSE06 has it lowest of the charges that stayed at the defect, in eV over the valence edge of Si where that layer comes nearest, in a gap of 1.13 eV": [0.0, 1.13], "place": "0.4 Å into the Si from interface 1", "new_bonds_angstrom": {"Si5–N259": 1.72, "Si120–H258": 1.46, "N259–H260": 1.0, "N259–H261": 1.01}, "broken_bonds_angstrom": {"Si5–Si120": 3.88}, "atoms_with_a_hole": [{"atom": "N259", "which": "added", "place": "0.4 Å into the amorphous SiO₂ from interface 1", "bonds_angstrom": {"H260": 1.001, "H261": 1.013, "Si5": 1.724}, "bond_angles_degrees": [109, 113, 123], "iao_charge": -0.92, "N 1s binding energy from the valence edge of Si, eV": {"HSE06": 397.82, "r²SCAN": 398.09, "PBEsol": 398.25}}, {"atom": "Si120", "which": "bonded to the added H", "place": "2.6 Å into the Si from interface 1", "bonds_angstrom": {"H258": 1.462, "O256": 1.661, "Si107": 2.373, "Si109": 2.38}, "iao_charge": 0.68, "Si 2p shift, eV": {"HSE06": 0.95, "r²SCAN": 1.0, "PBEsol": 0.84}, "parts_of_PBEsol's_shift_eV": {"initial_state": 0.31, "final_state": 0.53}, "change_eV": {"HSE06": -0.09, "r²SCAN": -0.04, "PBEsol": -0.06}, "parts_of_PBEsol's_change_eV": {"initial_state": -0.35, "final_state": 0.29}}, {"atom": "Si5", "which": "bonded to the added N", "place": "0.6 Å into the Si from interface 1", "bonds_angstrom": {"O226": 1.604, "O238": 1.625, "N259": 1.724, "Si111": 2.388}, "iao_charge": 1.37, "Si 2p shift, eV": {"HSE06": 2.09, "r²SCAN": 2.17, "PBEsol": 1.9}, "parts_of_PBEsol's_shift_eV": {"initial_state": 0.88, "final_state": 1.02}, "change_eV": {"HSE06": 0.38, "r²SCAN": 0.43, "PBEsol": 0.36}, "parts_of_PBEsol's_change_eV": {"initial_state": -0.03, "final_state": 0.39}}, {"atom": "O238", "which": "1.4 Å from the defect's centre", "place": "1.3 Å into the Si from interface 1", "bonds_angstrom": {"Si5": 1.625, "Si128": 1.667}, "bond_angles_degrees": [119], "iao_charge": -0.91, "O 1s shift, eV": {"HSE06": -1.65, "r²SCAN": -1.66, "PBEsol": -1.6}, "parts_of_PBEsol's_shift_eV": {"initial_state": -0.24, "final_state": -1.36}, "change_eV": {"HSE06": -0.19, "r²SCAN": -0.2, "PBEsol": -0.16}, "parts_of_PBEsol's_change_eV": {"initial_state": -0.24, "final_state": 0.08}}], "near_atoms_angstrom": {"Si5": [0.34, 0.35, -0.22], "O238": [-0.36, -0.97, -0.88], "O226": [-0.8, 1.01, 0.69], "N259": [1.5, -0.46, 0.76], "H261": [1.1, -0.89, 1.58], "H258": [-2.31, 0.65, -0.93], "H260": [2.38, -0.06, 1.0], "Si128": [0.59, -2.3, -1.21], "Si111": [1.37, 1.67, -1.92], "Si153": [-1.78, 1.94, 1.54], "O202": [1.59, 1.44, 2.96], "Si120": [-3.01, 0.41, -2.19], "O207": [-0.27, -0.19, 3.76], "O254": [3.21, 1.96, 0.88], "O215": [-3.28, 1.36, 1.55], "Si127": [3.44, 1.63, -0.74], "Si131": [1.51, -3.67, 0.42], "O191": [0.61, -3.61, 1.77], "Si109": [-1.94, -1.25, -3.51], "Si1": [3.11, 1.78, 2.5], "Si168": [4.21, -0.65, -1.06], "O221": [3.0, -3.15, 0.87], "O256": [-4.53, -0.06, -1.69], "Si122": [4.33, -2.28, 0.59], "O243": [4.18, 0.64, 2.96], "Si107": [-3.08, 2.47, -3.37], "Si115": [-5.98, -0.53, -2.35]}, "PBEsol's initial-state changes of the near atoms' lines, with no hole, eV": {"Si5 2p": -0.03, "O238 1s": -0.24, "O226 1s": 0.08, "Si128 2p": -0.12, "Si111 2p": 0.04, "Si153 2p": 0.15, "O202 1s": 0.17, "Si120 2p": -0.35, "O207 1s": 0.24, "O254 1s": 0.2, "O215 1s": 0.07, "Si127 2p": -0.08, "Si131 2p": -0.01, "O191 1s": 0.05, "Si109 2p": -0.01, "Si1 2p": 0.18, "Si168 2p": -0.11, "O221 1s": -0.06, "O256 1s": -0.23, "Si122 2p": 0.0, "O243 1s": 0.15, "Si107 2p": -0.12, "Si115 2p": -0.35}}], "agreement_of_the_functionals_on_the_changes": {"margin": 0.1, "all methods": {"on_each_atom's_sign": {"agree": 2, "disagree": 0, "too_close_to_tell": 1}, "on_each_pair's_order": {"agree": 2, "disagree": 0, "too_close_to_tell": 1}}, "r²SCAN against HSE06": {"on_each_atom's_sign": {"agree": 2, "disagree": 0, "too_close_to_tell": 1}, "on_each_pair's_order": {"agree": 2, "disagree": 0, "too_close_to_tell": 1}, "mean_difference": 0.03, "mean_absolute_difference_as_percent_of_the_mean_size": 16.7, "mean_absolute_difference_in_changes_between_atoms_as_percent_of_their_mean_size": 10.5}, "PBEsol against HSE06": {"on_each_atom's_sign": {"agree": 2, "disagree": 0, "too_close_to_tell": 1}, "on_each_pair's_order": {"agree": 2, "disagree": 0, "too_close_to_tell": 1}, "mean_difference": 0.0133, "mean_absolute_difference_as_percent_of_the_mean_size": 12.1, "mean_absolute_difference_in_changes_between_atoms_as_percent_of_their_mean_size": 8.8}}, "median minutes for one hole on 32 CPUs, with each functional starting from the last one's orbitals": {"PBEsol": 4.3, "r²SCAN": 4.8, "HSE06": 19.7}, "run_times": ["single points of the ground state in VASP, in PBEsol, then r²SCAN, then HSE06, 2 runs (257 to 261 atoms): 2,164 to 2,329 s each on 32 vCPUs (AMD EPYC).", "single points with a core hole in VASP, in PBEsol, then r²SCAN, then HSE06, 14 runs (257 to 261 atoms): 1,223 to 2,345 s each on 32 vCPUs (AMD EPYC, Intel Xeon)."]}